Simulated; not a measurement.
{"series": "Si on F's site in different crystals", "what_changes": "the host, in order of its band gap", "about": "These values are gathered from the members' own records, and the series may have further members that aren't given here. A pair of members is compared in the methods that have both. The methods disagree on it if two put it in opposite orders, each by more than any stated margin, and it's otherwise too close to tell if one is within that margin. Signs are counted likewise. A percentage is null where the mean size is within the margin. Agreement between methods doesn't show that they're right.", "quantities": [{"quantity": "the acceptor level, at which it turns negative, in eV above the valence-band top", "methods_and_checks": ["Each member is one guest atom in a supercell at one k-point, corrected for the cell's size, and usually by a larger cell in r²SCAN, which in narrow gaps has four. With VASP its structures were searched for in PBEsol and relaxed in r²SCAN, with rVV10 where that is named. The hybrids HSE06 and DD-RSH-CAM, in our DFT code, start mainly from those and from each other's, and r²SCAN's levels are set against HSE06's band edges, so the three aren't independent. Spin–orbit coupling is left out. Where an element has several sites, members may be on different ones. A value that isn't settled is left out, and the members' own records have further doubts. On 104 measured levels r²SCAN was 14% of the gap off on average, which passed our mark. It missed on 3d metals on a site and in Ge. On 105 measured levels HSE06 was 13% of the gap off on average, which passed our mark. It missed on 3d metals on a site, on interstitials and in Ge. On 98 measured levels DD-RSH-CAM was 16% of the gap off on average, which passed our mark. It missed on 3d metals on a site, on interstitials, in Ge, on single acceptors, on interstitial hydrogen and on 3d metals. The tests of the method as it's run here weren't blind: the calculation, and our rules for which values count, were refined after results on those cases had been seen, though nothing was fitted to them. In earlier blind tests against measurement, all three passed our mark on hydrogen and missed it on single donors, and r²SCAN passed it on 3d metals and missed it on single acceptors. A level in the gap is never negative, so the tally of signs says nothing here."], "members": [{"member": "YOF (R-3m)", "r²SCAN": 4.89, "HSE06": 4.84, "DD-RSH-CAM": 5.91}, {"member": "CaF2 (Fm-3m)", "note": "It is (+1/−1) in DD-RSH-CAM.", "r²SCAN": 6.75, "HSE06": 6.89, "DD-RSH-CAM": 9.66}, {"member": "MgF2 (P4_2/mnm)", "note": "HSE06 isn't given the part of the larger supercell's change that it has already gained. It was also given starting structures that our other runs suggested, which other members may have lacked.", "r²SCAN": 7.73, "HSE06": 7.81, "DD-RSH-CAM": 11.27}, {"member": "AlF3 (R-3c)", "r²SCAN": 8.42, "HSE06": 8.32, "DD-RSH-CAM": 11.63}], "agreement": {"margin": 0.05, "all methods": {"on_each_member's_sign": {"agree": 4, "disagree": 0}, "on_each_pair's_order": {"agree": 6, "disagree": 0}}, "HSE06 against r²SCAN": {"on_each_member's_sign": {"agree": 4, "disagree": 0}, "on_each_pair's_order": {"agree": 6, "disagree": 0}, "mean_difference": 0.0175, "mean_absolute_difference_as_percent_of_the_mean_size": 1.3, "mean_absolute_difference_in_changes_between_members_as_percent_of_their_mean_size": 7.3}, "DD-RSH-CAM against r²SCAN": {"on_each_member's_sign": {"agree": 4, "disagree": 0}, "on_each_pair's_order": {"agree": 6, "disagree": 0}, "mean_difference": 2.67, "mean_absolute_difference_as_percent_of_the_mean_size": 38.4, "mean_absolute_difference_in_changes_between_members_as_percent_of_their_mean_size": 67.9}}}, {"quantity": "formation energy from the elements at 0 K, with the Fermi level in mid-gap, in eV", "methods_and_checks": ["The guest comes from its element at 0 K, and any atom that it replaces returns to its own, so no compound limits their chemical potentials. The Fermi level is in the middle of HSE06's gap, and each method has its own lowest charge there. The elements have r²SCAN's structures and magnetic orders in each method, but for weak moments and moves worth under 0.05 eV, and any change that r²SCAN found in a larger supercell is added in each. Unless it's noted otherwise, the r²SCAN and rev-vdW-DF2 values are VASP's, shifted by our DFT code's difference from it on single points in r²SCAN. The HSE06 value comes from the same code and supercells as its levels, with no dispersion forces. The rev-vdW-DF2 value comes from single points in VASP on r²SCAN's structures and spins, at each charge within 0.5 eV of the lowest in r²SCAN. HSE06's and rev-vdW-DF2's formation energies haven't been checked against measurements."], "members": [{"member": "YOF (R-3m)", "r²SCAN": 8.84, "rev-vdW-DF2": 8.76}, {"member": "CaF2 (Fm-3m)", "note": "The shift of VASP's values is 0.36 eV downwards.", "r²SCAN": 8.99, "HSE06": 8.55, "rev-vdW-DF2": 8.61}, {"member": "MgF2 (P4_2/mnm)", "note": "The shift of VASP's values is 0.27 eV downwards. HSE06 isn't given the part of the larger supercell's change that it has already gained. It was also given starting structures that our other runs suggested, which other members may have lacked.", "r²SCAN": 8.37, "HSE06": 8.11, "rev-vdW-DF2": 8.08}, {"member": "AlF3 (R-3c)", "note": "The shift of VASP's values is 0.21 eV downwards.", "r²SCAN": 9.58, "HSE06": 9.43, "rev-vdW-DF2": 8.79}], "agreement": {"margin": 0.1, "all methods": {"on_each_member's_sign": {"agree": 4, "disagree": 0}, "on_each_pair's_order": {"agree": 4, "disagree": 1, "too_close_to_tell": 1}}, "rev-vdW-DF2 against r²SCAN": {"on_each_member's_sign": {"agree": 4, "disagree": 0}, "on_each_pair's_order": {"agree": 4, "disagree": 1, "too_close_to_tell": 1}, "mean_difference": -0.385, "mean_absolute_difference_as_percent_of_the_mean_size": 4.3, "mean_absolute_difference_in_changes_between_members_as_percent_of_their_mean_size": 58.7}, "HSE06 against r²SCAN": {"on_each_member's_sign": {"agree": 3, "disagree": 0}, "on_each_pair's_order": {"agree": 3, "disagree": 0}, "mean_difference": -0.283, "mean_absolute_difference_as_percent_of_the_mean_size": 3.2, "mean_absolute_difference_in_changes_between_members_as_percent_of_their_mean_size": 24.0}}}, {"quantity": "the donor level, at which it stops being positive, in eV below the conduction-band bottom", "methods_and_checks": ["Each member is one guest atom in a supercell at one k-point, corrected for the cell's size, and usually by a larger cell in r²SCAN, which in narrow gaps has four. With VASP its structures were searched for in PBEsol and relaxed in r²SCAN, with rVV10 where that is named. The hybrids HSE06 and DD-RSH-CAM, in our DFT code, start mainly from those and from each other's, and r²SCAN's levels are set against HSE06's band edges, so the three aren't independent. Spin–orbit coupling is left out. Where an element has several sites, members may be on different ones. A value that isn't settled is left out, and the members' own records have further doubts. On 104 measured levels r²SCAN was 14% of the gap off on average, which passed our mark. It missed on 3d metals on a site and in Ge. On 105 measured levels HSE06 was 13% of the gap off on average, which passed our mark. It missed on 3d metals on a site, on interstitials and in Ge. On 98 measured levels DD-RSH-CAM was 16% of the gap off on average, which passed our mark. It missed on 3d metals on a site, on interstitials, in Ge, on single acceptors, on interstitial hydrogen and on 3d metals. The tests of the method as it's run here weren't blind: the calculation, and our rules for which values count, were refined after results on those cases had been seen, though nothing was fitted to them. In earlier blind tests against measurement, all three passed our mark on hydrogen and missed it on single donors, and r²SCAN passed it on 3d metals and missed it on single acceptors. A level in the gap is never negative, so the tally of signs says nothing here."], "members": [{"member": "CaF2 (Fm-3m)", "note": "It is (+1/−1) in DD-RSH-CAM.", "r²SCAN": 2.75, "HSE06": 2.58, "DD-RSH-CAM": 3.68}, {"member": "MgF2 (P4_2/mnm)", "note": "HSE06 isn't given the part of the larger supercell's change that it has already gained. It was also given starting structures that our other runs suggested, which other members may have lacked.", "r²SCAN": 2.4, "HSE06": 2.25, "DD-RSH-CAM": 3.68}, {"member": "AlF3 (R-3c)", "r²SCAN": 3.49, "HSE06": 3.38, "DD-RSH-CAM": 5.09}], "agreement": {"margin": 0.05, "all methods": {"on_each_member's_sign": {"agree": 3, "disagree": 0}, "on_each_pair's_order": {"agree": 2, "disagree": 0, "too_close_to_tell": 1}}, "HSE06 against r²SCAN": {"on_each_member's_sign": {"agree": 3, "disagree": 0}, "on_each_pair's_order": {"agree": 3, "disagree": 0}, "mean_difference": -0.143, "mean_absolute_difference_as_percent_of_the_mean_size": 5.0, "mean_absolute_difference_in_changes_between_members_as_percent_of_their_mean_size": 5.5}, "DD-RSH-CAM against r²SCAN": {"on_each_member's_sign": {"agree": 3, "disagree": 0}, "on_each_pair's_order": {"agree": 2, "disagree": 0, "too_close_to_tell": 1}, "mean_difference": 1.27, "mean_absolute_difference_as_percent_of_the_mean_size": 44.1, "mean_absolute_difference_in_changes_between_members_as_percent_of_their_mean_size": 61.5}}}]}